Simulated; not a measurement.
{"formula": "Pd4SbTe", "space_group": "Cmc2_1", "property": "optical response and colour of a metal", "method": {"name": "r²SCAN", "program": "dft", "known_error": "In our tests on 21 metals, its reflectance near 633 nm missed the measured one by 4 percentage points in the median, but by 19 to 28 in copper, TiN and AuAl₂, and in an earlier test by 38 in VN."}, "notes": ["The spectrum is that of independent particles, without local fields or spin–orbit coupling. The free electrons' damping isn't calculated, but taken as 0.1 eV. The transitions between bands are smeared by 0.1 eV, and their lifetimes, which would smooth peaks and dips, are left out.", "A reflectance is a flat surface's at normal incidence, and the colour is that of its mirror reflection in daylight. They and ε are means over polarisations. The film is free-standing and has that mean ε, and the sunlight is AM1.5G. The sphere is far smaller than the wavelength, and a value for a range is a mean over photon energy.", "The lowest plasmon is taken as the first energy at which ε₁ rises through zero with an ε₂ under 2, or under 5 if that zero is sharp. The strongest peak of energy loss can lie far higher. Over 8 eV ε₁ often grazes zero, so the plasmon can be many eV wide, and another zero could have counted. Its energy hasn't been tested against measurement."], "structure": {"cell": {"a": 4.309, "b": 19.52, "c": 5.62}, "sites": [["Pd", "4a", 0, 0.0815, 0], ["Pd", "4a", 0, 0.1899, 0.3583], ["Pd", "4a", 0, 0.2165, 0.8429], ["Pd", "4a", 0, 0.3694, 0.135], ["Sb", "4a", 0, 0.3279, 0.5802], ["Te", "4a", 0, 0.0577, 0.5183]], "relaxed_in": "r²SCAN", "starting_structure": "a calculated one from the Alexandria database"}, "values": {"unscreened_plasma_energy_of_free_electrons_eV": 3.28, "least_unscreened_plasma_energy_over_polarisations_eV": 2.11, "polarisation_of_plasmon_and_onset": "along a", "lowest_plasmon_eV": 13.25, "interband_onset_eV": null, "reflectance_percent": {"450 nm": 49, "550 nm": 55, "633 nm": 61, "650 nm": 60}, "permittivity_at_633_nm": {"ε1": -7.1, "ε2": 18}, "interband_ε2": {"0.5 eV": 75, "0.75 eV": 58, "1 eV": 45, "1.25 eV": 32, "1.5 eV": 25, "2 eV": 17, "3 eV": 8.8, "5 eV": 6.2}, "plasmonic_quality_−ε1/ε2_at_633_nm": 0.41, "colour_CIELAB": {"L*": 80, "a*": 3, "b*": 7, "C*": 8}, "sunlight_absorbed_by_an_opaque_piece_percent": 39, "daylight_through_a_10_nm_film_percent": 32, "width_of_hyperbolic_range_eV": 0.0, "absorption_of_a_small_sphere_in_water_um2_per_um3": {"400 to 700 nm": 23, "700 to 1350 nm": 5.0}, "mean_interband_ε2_from_800_to_2500_nm": 45}, "ground_state": {"method": "r²SCAN", "program": "dft", "energy_above_hull_meV_per_atom": 99, "magnetic_order": "none"}, "notes_on_the_results": {"notes": ["The free electrons' plasma energy is 3.28 eV (4.3 along a, 2.1 along b and 3.1 along c). The plasmon is given for light polarised along a, where the crystal conducts best. That polarisation's ε₁ first rises through zero at 3.71 eV, but with an ε₂ of 6.3 that is too damped to count as a plasmon. The lowest zero that is sharp, or has little loss, is the plasmon at 13.25 eV.", "For light polarised along a, the ε₂ of the transitions between bands is already over 1 at 0.3 eV, the lowest energy that is looked at, so no onset is given. A clear window, in which it stays under 1 just above the plasmon, is looked for only where the plasmon lies under 5 eV.", "At 633 nm, depending on the polarisation, it reflects 60% along a, 62% along b and 61% along c, a contrast of 2 points.", "The absorption of a small sphere of it in water has no strong, clear peak between 0.5 and 5 eV, but rises to 61 μm² per μm³ by 5 eV. The sphere's plasmon needs ε₁ near −3.5 and a small ε₂.", "From 3.71 eV to 5.01 eV, ε₁ is negative for one polarisation and positive for another, and that is the widest of several such stretches. But to count as hyperbolic it has to be larger in size than ε₂ in both, and no such range is 0.05 eV wide. Within that stretch it comes nearest at 4.44 eV, where ε is 1.1 + 6.1i along a, 0.51 + 6.8i along b and −1.3 + 5.9i along c."]}, "run_times": {"this_property": ["r²SCAN single point with independent-particle optics (12 atoms, 280 k-points, 140-point k-mesh for the optics, 214 bands, k·p interpolation between the k-points): 3.8 min on 4 vCPUs (Intel Xeon)."]}}